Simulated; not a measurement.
{"formula": "VGaAl2", "space_group": "I4/mmm", "property": "electric field gradients and quadrupole couplings", "method": {"name": "r²SCAN", "program": "dft", "known_error": "In our tests on 74 crystals, 83 quadrupole couplings of various elements lay typically 10% from the measured ones, and within 25% four times in five, though small ones can be far off."}, "notes": ["The gradients are for atoms at rest. Vzz is the tensor's principal value of largest size. A coupling is the size of eQVzz/h, for the isotope's tabulated quadrupole moment Q (Stone, IAEA, INDC(NDS)-0833, 2021)."], "caution": "Some of these results are doubtful; see the notes after them.", "values": {"sites": {"V": {"Vzz_1e21_V_per_m2": -6.32, "asymmetry": 0.0, "isotope": "51V", "quadrupole_coupling_size_MHz": 7.95, "highest_NQR_line_MHz": 1.7}, "Ga": {"Vzz_1e21_V_per_m2": 10.4, "asymmetry": 0.0, "isotope": "69Ga", "quadrupole_coupling_size_MHz": 42.9, "highest_NQR_line_MHz": 21.4}, "Al": {"Vzz_1e21_V_per_m2": -0.26, "asymmetry": 0.0, "Vzz_axis": "along c", "isotope": "27Al", "quadrupole_coupling_size_MHz": 0.928, "highest_NQR_line_MHz": 0.278}}}, "structure": {"cell": {"a": 3.726, "c": 8.302}, "sites": [["V", "2a", 0, 0, 0], ["Ga", "2b", 0, 0, 0.5], ["Al", "4d", 0, 0.5, 0.25]], "relaxed_in": "r²SCAN", "starting_structure": "a calculated one from the Alexandria database"}, "ground_state": {"method": "r²SCAN", "program": "dft", "energy_above_hull_meV_per_atom": 2, "magnetic_order": "none"}, "notes_on_the_results": {"notes": ["By Löwdin's projections, Al's p orbital along the axis of Vzz holds 0.79 electrons, and the two across it 0.73 each on average. These counts move charge from anions to cations, so they compare only between sites with like neighbours, and to about 0.03 electron. In our tests an imbalance of under 0.2 electron followed the gradient poorly.", "At V and Ga, a coarser mesh of k-points may change the gradient by up to a quarter, or by 0.04 × 10²¹ V/m² where it is small."]}, "run_times": {"this_property": ["r²SCAN single point with electric field gradients (4 atoms, 18,000 k-points): 11 s on 16 vCPUs (AMD EPYC).", "r²SCAN single point with electric field gradients (4 atoms, 6,912 k-points): 17 s on 4 vCPUs (AMD EPYC).", "r²SCAN single point (4 atoms, 3,888 k-points): 11 s on 4 vCPUs (AMD EPYC).", "Together these used 4.8 vCPU-minutes."]}}